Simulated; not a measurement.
{"series": "Responses to fields and strains: HfO2 with 2 Ba on cation sites and 2 anion vacancies, in a cell of 32 formula units, as a (111) film", "what_changes": "the strain", "about": "These values are gathered from the members' own records, and the series may have further members that aren't given here. A pair of members is compared in the methods that have both. The methods disagree on it if two put it in opposite orders, each by more than any stated margin, and it's otherwise too close to tell if one is within that margin. Signs are counted likewise. A percentage is null where the mean size is within the margin. Agreement between methods doesn't show that they're right.", "quantities": [{"quantity": "the polar phase's static permittivity normal to the film", "methods_and_checks": ["DFT, for one domain at 0 K, from structures that the learned potential PET-MAD proposed. Each functional has its own relaxations. Against measurements, the static permittivity of stress-free cells in r²SCAN+rVV10 had errors of −31 to +145% (8 values) in HfO2 and its alloys and −11 to +27% (6 values) in ZrO2 and its alloys."], "members": [{"member": "-2%", "r²SCAN+rVV10": 23.3, "r²SCAN": 25.2, "PBEsol": 27.2, "LDA": 22.9}, {"member": "0%", "r²SCAN+rVV10": 22.2, "r²SCAN": 23.3, "PBEsol": 23.8, "LDA": 22.3}, {"member": "2%", "note": "In r²SCAN and PBEsol the polar cell lies 26 to 28% of the way from the pure phase to the tetragonal phase, so its piezoelectric constants can be far from an undistorted one's.", "r²SCAN+rVV10": 26.9, "r²SCAN": 31.1, "PBEsol": 29.6, "LDA": 25.7}], "agreement": {"margin": 0.3, "all methods": {"on_each_member's_sign": {"agree": 3, "disagree": 0}, "on_each_pair's_order": {"agree": 3, "disagree": 0}}, "r²SCAN against r²SCAN+rVV10": {"on_each_member's_sign": {"agree": 3, "disagree": 0}, "on_each_pair's_order": {"agree": 3, "disagree": 0}, "mean_difference": 2.4, "mean_absolute_difference_as_percent_of_the_mean_size": 9.9, "mean_absolute_difference_in_changes_between_members_as_percent_of_their_mean_size": 66.0}, "PBEsol against r²SCAN+rVV10": {"on_each_member's_sign": {"agree": 3, "disagree": 0}, "on_each_pair's_order": {"agree": 3, "disagree": 0}, "mean_difference": 2.73, "mean_absolute_difference_as_percent_of_the_mean_size": 11.3, "mean_absolute_difference_in_changes_between_members_as_percent_of_their_mean_size": 48.9}, "LDA against r²SCAN+rVV10": {"on_each_member's_sign": {"agree": 3, "disagree": 0}, "on_each_pair's_order": {"agree": 3, "disagree": 0}, "mean_difference": -0.5, "mean_absolute_difference_as_percent_of_the_mean_size": 2.3, "mean_absolute_difference_in_changes_between_members_as_percent_of_their_mean_size": 27.7}}}, {"quantity": "the polar phase's e33, in C/m²", "methods_and_checks": ["DFT, for one domain at 0 K, from structures that the learned potential PET-MAD proposed. Each functional has its own relaxations. Signs are for an axis along the polarisation, as counted from the fluorite structure. This quantity wasn't checked against measurements in HfO2 or ZrO2."], "members": [{"member": "-2%", "r²SCAN": -2.06, "PBEsol": -2.64, "LDA": -2.3}, {"member": "0%", "r²SCAN": -1.37, "PBEsol": -1.45, "LDA": -1.64}, {"member": "2%", "note": "In r²SCAN and PBEsol the polar cell lies 26 to 28% of the way from the pure phase to the tetragonal phase, so its piezoelectric constants can be far from an undistorted one's.", "r²SCAN": -2.66, "PBEsol": -2.12, "LDA": -1.47}]}, {"quantity": "the polar phase's d33 with its plane clamped, in pm/V", "methods_and_checks": ["DFT, for one domain at 0 K, from structures that the learned potential PET-MAD proposed. Each functional has its own relaxations. Signs are for an axis along the polarisation, as counted from the fluorite structure. This quantity wasn't checked against measurements in HfO2 or ZrO2."], "members": [{"member": "-2%", "r²SCAN": -12.66, "PBEsol": -19.92, "LDA": -5.77}, {"member": "0%", "r²SCAN": -4.79, "PBEsol": -4.17, "LDA": -3.35}, {"member": "2%", "note": "In r²SCAN and PBEsol the polar cell lies 26 to 28% of the way from the pure phase to the tetragonal phase, so its piezoelectric constants can be far from an undistorted one's.", "r²SCAN": 5.2, "PBEsol": 2.5, "LDA": 0.96}]}, {"quantity": "the monoclinic phase's static permittivity normal to the film, with its long axis (when stress-free) at about 55° to the film's normal, its twofold axis at about 55° to the film's normal and the normal within its acute angle", "methods_and_checks": ["DFT, for one domain at 0 K, from structures that the learned potential PET-MAD proposed. Each functional has its own relaxations. Against measurements, the static permittivity of stress-free cells in r²SCAN+rVV10 had errors of −31 to +145% (8 values) in HfO2 and its alloys and −11 to +27% (6 values) in ZrO2 and its alloys."], "members": [{"member": "-2%", "note": "In every method the monoclinic cell lies 33 to 38% of the way from the pure phase to the tetragonal phase, so its permittivity can be far from an undistorted one's.", "r²SCAN+rVV10": 19.9, "r²SCAN": 19.9, "PBEsol": 20.4}, {"member": "0%", "note": "In every method the monoclinic cell lies 31 to 39% of the way from the pure phase to the tetragonal phase, so its permittivity can be far from an undistorted one's.", "r²SCAN+rVV10": 21.1, "r²SCAN": 20.0, "PBEsol": 21.0, "LDA": 28.1}, {"member": "2%", "note": "In every method the monoclinic cell lies 29 to 42% of the way from the pure phase to the polar phase or the tetragonal phase, so its permittivity can be far from an undistorted one's.", "r²SCAN+rVV10": 22.1, "r²SCAN": 20.7, "PBEsol": 22.3, "LDA": 31.5}], "agreement": {"margin": 0.2, "all methods": {"on_each_member's_sign": {"agree": 3, "disagree": 0}, "on_each_pair's_order": {"agree": 2, "disagree": 0, "too_close_to_tell": 1}}, "r²SCAN against r²SCAN+rVV10": {"on_each_member's_sign": {"agree": 3, "disagree": 0}, "on_each_pair's_order": {"agree": 2, "disagree": 0, "too_close_to_tell": 1}, "mean_difference": -0.833, "mean_absolute_difference_as_percent_of_the_mean_size": 4.0, "mean_absolute_difference_in_changes_between_members_as_percent_of_their_mean_size": 63.6}, "PBEsol against r²SCAN+rVV10": {"on_each_member's_sign": {"agree": 3, "disagree": 0}, "on_each_pair's_order": {"agree": 3, "disagree": 0}, "mean_difference": 0.2, "mean_absolute_difference_in_changes_between_members_as_percent_of_their_mean_size": 27.3}, "LDA against r²SCAN+rVV10": {"on_each_member's_sign": {"agree": 2, "disagree": 0}, "on_each_pair's_order": {"agree": 1, "disagree": 0}, "mean_difference": 8.2, "mean_absolute_difference_as_percent_of_the_mean_size": 38.0, "mean_absolute_difference_in_changes_between_members_as_percent_of_their_mean_size": 240.0}}}, {"quantity": "the tetragonal phase's static permittivity normal to the film, with its fourfold axis at about 55° to the film's normal", "methods_and_checks": ["DFT, for one domain at 0 K, from structures that the learned potential PET-MAD proposed. Each functional has its own relaxations. Against measurements, the static permittivity of stress-free cells in r²SCAN+rVV10 had errors of −31 to +145% (8 values) in HfO2 and its alloys and −11 to +27% (6 values) in ZrO2 and its alloys."], "members": [{"member": "0%", "note": "In every method the tetragonal cell has distorted with the cell's own period, and only 36% of the Hf and Zr that could have eight bonds keep them. That can halve its permittivity.", "r²SCAN+rVV10": 28.4, "r²SCAN": 29.2, "PBEsol": 29.9, "LDA": 28.2}, {"member": "2%", "note": "In every method the tetragonal cell has distorted with the cell's own period, and only 13 to 18% of the Hf and Zr that could have eight bonds keep them. That can halve its permittivity.", "r²SCAN+rVV10": 23.9, "r²SCAN": 25.0, "PBEsol": 25.0, "LDA": 23.8}], "agreement": {"margin": 0.3, "all methods": {"on_each_member's_sign": {"agree": 2, "disagree": 0}, "on_each_pair's_order": {"agree": 1, "disagree": 0}}, "r²SCAN against r²SCAN+rVV10": {"on_each_member's_sign": {"agree": 2, "disagree": 0}, "on_each_pair's_order": {"agree": 1, "disagree": 0}, "mean_difference": 0.95, "mean_absolute_difference_as_percent_of_the_mean_size": 3.6, "mean_absolute_difference_in_changes_between_members_as_percent_of_their_mean_size": 6.7}, "PBEsol against r²SCAN+rVV10": {"on_each_member's_sign": {"agree": 2, "disagree": 0}, "on_each_pair's_order": {"agree": 1, "disagree": 0}, "mean_absolute_difference_as_percent_of_the_mean_size": 5.0, "mean_absolute_difference_in_changes_between_members_as_percent_of_their_mean_size": 8.9}, "LDA against r²SCAN+rVV10": {"on_each_member's_sign": {"agree": 2, "disagree": 0}, "on_each_pair's_order": {"agree": 1, "disagree": 0}, "mean_difference": -0.15, "mean_absolute_difference_as_percent_of_the_mean_size": 0.6, "mean_absolute_difference_in_changes_between_members_as_percent_of_their_mean_size": 2.2}}}]}